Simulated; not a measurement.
{"formula": "AgBiTeSe", "space_group": "P6_3mc", "property": "relaxed structure and formation energy", "method": {"name": "r²SCAN+rVV10", "program": "dft", "known_error": "On compounds with a large volume per atom in our tests, it missed measured formation enthalpies by 0.06 eV per atom and volumes by 1.7% on average. Its competing phases and elements may have used any of our builds. Put on one zero, their energies agreed within 0.13 meV per atom in nine of ten, but about one magnetic run in fifty ended in another state."}, "notes": ["A learned potential took the relaxation's first steps, and DFT finished it. No distortion of lower symmetry was looked for, except any that an order of spins or orbitals brings, so the crystal may be unstable against one.", "The values with spin–orbit coupling rest on a further run, with no atom moved. All the others leave it out. In our tests on four compounds of Pb, formation energies lay 0.12 eV per atom below measured enthalpies on average without the coupling, and 0.03 below with it.", "The hull is built from a list of measured and predicted phases of these elements, in the same method. Most of those were relaxed by a learned potential and then loosely by DFT, which in a few left the potential's cell as it was.", "In our tests the cohesive energies of 22 transition metals missed by 0.4 eV per atom on average, and a compound carries its elements' errors in proportion.", "Without spin–orbit coupling, which lowers free atoms of Tl, Pb, Bi and Po, the cohesive energy is too high.", "Its two gaps alone don't show whether spin–orbit coupling has inverted the bands.", "r²SCAN+rVV10 puts Cu's and Ag's filled d levels too high, so such a compound's gap is typically 0.6 to 1.1 eV too narrow, and can close.", "With spin–orbit coupling a gap in r²SCAN+rVV10 is usually too narrow, unless the bands are inverted, so it needn't be nearer the real one than the gap without."], "values": {"formation_energy_eV_per_atom": -0.233, "energy_above_hull_meV_per_atom": 42, "cohesive_energy_eV_per_atom": 2.96, "band_gap_eV": 1.04, "gap_is_direct": true, "least_direct_gap_eV": 1.04, "density_g_per_cm3": 7.27, "volume_Å3_per_atom": 29.88, "magnetic_order": "none", "formation_energy_with_spin_orbit_eV_per_atom": -0.169, "band_gap_with_spin_orbit_eV": 0.31, "least_direct_gap_with_spin_orbit_eV": 0.31, "dimensions_of_bonding": 3, "is_polar": true, "nearest_neighbours_Å": {"Ag–Se": 2.58, "Ag–Te": 2.81, "Bi–Se": 2.9}, "neighbours": {"Ag": "1 Se at 2.58 Å and 3 Te at 2.81 Å [AgSeTe₃ tetrahedron, angles 102 to 116°]", "Bi": "3 Se at 2.90 Å and 3 Te at 3.21 Å [BiSe₃Te₃ octahedron, angles 86 to 98°]", "Te": "3 Ag at 2.81 Å and 3 Bi at 3.21 Å", "Se": "1 Ag at 2.58 Å and 3 Bi at 2.90 Å"}, "lowest_mixture_of_other_formulas": [{"formula": "Ag2Te", "space_group": "P2_1/c", "share_of_atoms": 0.375, "formation_energy_eV_per_atom": -0.081, "structure_is_from": "the Materials Project"}, {"formula": "Bi2Se3", "space_group": "R-3m", "share_of_atoms": 0.312, "formation_energy_eV_per_atom": -0.439, "structure_is_from": "the Materials Project"}, {"formula": "Bi2Te2Se", "space_group": "R-3m", "share_of_atoms": 0.312, "formation_energy_eV_per_atom": -0.343, "structure_is_from": "the Materials Project"}], "energy_above_that_mixture_meV_per_atom": 42}, "structure": {"cell": {"a": 4.369, "c": 14.462}, "sites": [["Ag", "2a", 0, 0, 0], ["Bi", "2b", "1/3", "2/3", 0.2229], ["Te", "2b", "1/3", "2/3", 0.5858], ["Se", "2a", 0, 0, 0.3213]], "relaxed_in": "r²SCAN+rVV10", "before_relaxation": {"source": "a calculated one from the Alexandria database", "space_group": "P6_3mc", "cell": {"a": 4.427, "c": 14.643}, "sites": [["Ag", "2a", 0, 0, 0], ["Bi", "2b", "1/3", "2/3", 0.223], ["Te", "2b", "1/3", "2/3", 0.5862], ["Se", "2a", 0, 0, 0.3203]]}}, "notes_on_the_results": {"notes": ["Through its 3 Te and 1 Se, Ag shares edges with 3 Bi, and corners with 6 Ag (Ag–Te–Ag 102°) and 6 Bi. Through its 3 Te and 3 Se, Bi shares edges with 3 Ag and 6 Bi, and corners with 6 Ag.", "The formation energy is relative to fcc Ag, rhombohedral Bi, trigonal Te and trigonal Se.", "Another structure of this formula, one from the Materials Project in space group P4/mmm, lies 59 meV per atom above the crystal.", "No moments survive from a start with parallel spins.", "The band gap is direct, at Γ."]}, "run_times": {"relaxation_and_ground_state": ["The learned potential PET-MAD, first guess at the structure, which DFT may not use (8 atoms): 13 s on 4 vCPUs (AMD EPYC).", "r²SCAN+rVV10 single point, 3 runs (8 atoms): from 12 s (50 k-points) to 19 s (54 k-points, spin-polarised) on 4 vCPUs (AMD EPYC), summing to 49 s.", "r²SCAN+rVV10 relaxation (8 atoms, 54 k-points, 6 steps): 20 s on 4 vCPUs (AMD EPYC).", "r²SCAN+rVV10 single point with band energies, 2 runs (8 atoms, 54 k-points): 14 s (bands at 14 k-points) and 27 s (bands at 46 k-points) on 4 vCPUs (AMD EPYC).", "r²SCAN+rVV10+SOC single point with band energies, 2 runs (8 atoms, 50 k-points): 12 s (bands at 9 k-points) and 12 s (with a search for the band edges over many further k-points) on 16 vCPUs (AMD EPYC).", "Together these used 15 vCPU-minutes."]}}